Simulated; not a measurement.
{"formula": "BiCu3O2(SeO3)2I", "space_group": "Pmmn", "property": "electric field gradients and quadrupole couplings", "method": {"name": "r²SCAN+U+rVV10 (U = 3 eV on Cu)", "program": "dft", "known_error": "In our tests on 74 crystals, none a known magnet or with a U, 83 quadrupole couplings lay typically 10% from the measured ones, but small ones can be far off, and in four salts with nearly degenerate d orbitals Fe's Mössbauer splittings were mostly 1.6 to 3 times too large."}, "notes": ["The gradients are for atoms at rest. Vzz is the tensor's principal value of largest size. A coupling is the size of eQVzz/h, for the isotope's tabulated quadrupole moment Q (Stone, IAEA, INDC(NDS)-0833, 2021, and for Bi arXiv:2503.19488). A site's number counts its element's sites in the structure's order. The gradients are calculated with harder PAW data than usual, which can change the gradients at elements other than Bi by about a tenth.", "Spin–orbit coupling is left out, which can move the gradients at and beside Bi and I. In our tests it moved some heavy elements' by next to nothing, and Bi's in Bi₂Se₃ by over half.", "The gradients are those of the magnetic state, whose order, uneven filling of the orbitals or slight distortion can give a site a gradient or an asymmetry that the structure's symmetry forbids. Where it makes a site's atoms differ, the largest is given. An NQR line leaves out the hyperfine field of that order, which would split it.", "The remaining notes are on the crystal's structure and ground state.", "In our tests on ten oxides and oxychlorides of divalent Cu, the gap in r²SCAN with a U missed measured ones by 0.4 eV on average, and was from 1.0 too narrow to 0.4 too wide.", "With spin–orbit coupling a gap in r²SCAN+U+rVV10 is usually too narrow, so it needn't be nearer the real one than the gap without.", "r²SCAN+U+rVV10 can choose the wrong magnetic order, or give one to a crystal that really has none.", "Where Cu is beyond divalent, the gap and the moments can be false: r²SCAN with a U gave both to LaCuO₃, whose films are paramagnetic metals (Wang et al., arXiv:2504.07369, 2025)."], "caution": "Some of these results are doubtful; see the notes after them.", "structure": {"origin_choice": 2, "cell": {"a": 6.367, "b": 9.714, "c": 7.314}, "sites": [["Bi", "2a", 0.25, 0.25, 0.2424], ["Cu", "2a", 0.25, 0.25, 0.7944], ["Cu", "4c", 0, 0, 0], ["Se", "4e", 0.25, 0.5555, 0.6116], ["I", "2b", 0.25, 0.75, 0.1648], ["O", "4e", 0.25, 0.1138, 0.992], ["O", "4e", 0.25, 0.1174, 0.591], ["O", "8g", 0.0406, 0.5834, 0.7549]], "relaxed_in": "r²SCAN+U+rVV10 (U = 3 eV on Cu)", "starting_structure": "a calculated one from the Materials Project"}, "values": {"sites": {"Bi": {"Vzz_1e21_V_per_m2": -41.9, "asymmetry": 0.81, "Vzz_axis": "along c", "isotope": "209Bi", "quadrupole_coupling_size_MHz": 428, "highest_NQR_line_MHz": 67.3}, "Cu1": {"Vzz_1e21_V_per_m2": -13.5, "asymmetry": 0.1, "isotope": "63Cu", "quadrupole_coupling_size_MHz": 71.6, "highest_NQR_line_MHz": 35.9}, "Cu2": {"Vzz_1e21_V_per_m2": -13.9, "asymmetry": 0.23, "isotope": "63Cu", "quadrupole_coupling_size_MHz": 73.8, "highest_NQR_line_MHz": 37.2}, "Se": {"Vzz_1e21_V_per_m2": -36.7, "asymmetry": 0.1}, "I": {"Vzz_1e21_V_per_m2": -16.3, "asymmetry": 0.25, "isotope": "127I", "quadrupole_coupling_size_MHz": 272, "highest_NQR_line_MHz": 80.5}, "O1": {"Vzz_1e21_V_per_m2": -0.74, "asymmetry": 0.13, "isotope": "17O", "quadrupole_coupling_size_MHz": 0.46, "highest_NQR_line_MHz": 0.138}, "O2": {"Vzz_1e21_V_per_m2": 13.8, "asymmetry": 0.31, "isotope": "17O", "quadrupole_coupling_size_MHz": 8.53, "highest_NQR_line_MHz": 2.51}, "O3": {"Vzz_1e21_V_per_m2": 13.4, "asymmetry": 0.46, "isotope": "17O", "quadrupole_coupling_size_MHz": 8.3, "highest_NQR_line_MHz": 2.4}}}, "ground_state": {"method": "r²SCAN+U+rVV10", "program": "dft", "energy_above_hull_meV_per_atom": 0, "magnetic_order": "ferromagnetic", "kind_of_order_is_decided_in_this_method": false}, "notes_on_the_results": {"notes": ["By Löwdin's projections, Bi's p orbital along the axis of Vzz holds 0.56 electrons, and the two across it 0.48 each on average. These counts move charge from anions to cations, so they compare only between sites with like neighbours, and to about 0.03 electron. In our tests an imbalance of under 0.2 electron followed the gradient poorly.", "Where the asymmetry is near 1, Vzz's sign and axis say little.", "The remaining notes are on the crystal's structure and ground state.", "The magnetic order is undecided, since the lowest states are too close to rank with confidence.", "The gap depends on the order: in r²SCAN+U+rVV10 and on the same k-points, another state, with opposed spins and no net moment, has a gap that is 0.07 eV wider.", "The electrons with a U may settle in several states, and this is the lowest that a search found in this cell.", "The ground state's band edges weren't searched for again with spin–orbit coupling, so its gap with that may be too wide."]}, "run_times": {"this_property": ["r²SCAN+U+rVV10 single point with electric field gradients (30 atoms, 96 k-points, spin-polarised, 800 eV cutoff): 2.8 min on 16 vCPUs (AMD EPYC).", "r²SCAN+U+rVV10 single point (30 atoms, 96 k-points, spin-polarised): 89 s on 16 vCPUs (AMD EPYC).", "Together these used 69 vCPU-minutes."]}}